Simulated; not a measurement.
{"film": "amorphous Ga–Zn oxide (Ga:Zn = 5:1)", "defect": "one added H", "method": "Plane-wave PAW DFT in VASP 6.6.1, with the potentials In_d, Ga_d_GW, Zn, O and H, at 450 eV, in a periodic amorphous cell of about 72 metal atoms, made self-consistent at the one k-point (¼, ¼, ¼). Each run begins with a rough one in PBEsol, which in a charged cell gives a BRMIX warning, as it starts from neutral atoms. Every run is a single point at a structure that r²SCAN relaxed in our DFT code, in a cell that a learned potential had quenched. A defect's structure is a minimum from a search about one site. It needn't be the lowest there, nor its charge the stable one. The cell has one defect for about 100 O, and a uniform background cancels any charge. Its O are matched to the perfect film's by the least movement, which also names any vacant site, and a distance from the defect is from the nearest of that site and its H. r²SCAN and LAK are meta-GGAs, and HSE06 is a screened hybrid. A quadrupole coupling, as NMR sees it, is C_Q = eQV_zz/h, where V_zz is the largest principal value in size of the electric field gradient at the nucleus, with the atoms at rest and no spin. η is that tensor's asymmetry, from 0 to 1, and near 1 the sign of C_Q means little. Q is 2.85783 for ²H, −25.58 for ¹⁷O, 772 for ¹¹⁵In, 107 for ⁷¹Ga and 122 for ⁶⁷Zn, in mb (Pyykkö, Mol. Phys. 116, 1328, 2018), the last good to 8%. The cores are frozen, so their polarisation is left out. The atoms described are any H, any hydroxyl's O, the nearest metal to any H on metal and, where electrons are trapped, the nearby metal or pair of metals whose spheres gain most s electrons in r²SCAN. Beside an H, those must also match the metals that hold the electrons in our DFT code. If that leaves no O or no metal, the most changed one is added, which is that within 4 Å whose 1s level the defect moves most, up or down. In, Ga and Zn count as bonded to O within 2.65, 2.35 and 2.5 Å, and to H within 2.45, 2.2 and 2.25, and H to O within 1.3.", "film's_making": "The film is modelled by 8 cubic, periodic and stoichiometric cells of 174 atoms, with no surface and no hydrogen of their own. A learned potential cooled each from a melt, at 10 K/ps from 1,900 to 700 K, at no pressure. r²SCAN relaxed the cells to zero pressure, though a cube keeps a shear stress of about 1 GPa, and aged them: it put a vacancy (neutral, and +2) or a proton at each O, or a hydride beside each metal atom, relaxed, undid that and relaxed again, and kept any form that was over 0.04 eV lower with no O–O or metal–metal bond. A wider search can still find lower ones. A sputtered or ALD film isn't made so, and its structure may differ.", "known_errors": "Against PySCF's r²SCAN with all electrons in 11 small molecules, the gradients at In, Ga and Zn were on average 10 to 12% too small with the usual potentials, and 2 to 4% with semicore ones, which free the next s and p shells. With either they were about 4% too small at O, and 3% too large at H. In four cells of amorphous InGaZnO₄, semicore potentials raised In's by 10%, Ga's by 9% and Zn's by 4%. No value here is corrected for that. In five defects' cells with the usual potentials, a cutoff of 600 eV or four k-points moved an element's in r²SCAN by under 1% on average. No larger cell was tried, and no second code has repeated a film.", "lab_check": "Against seven measured couplings of Zn, Ga and O in crystalline oxides and hydroxides, r²SCAN's median miss was 20%, which misses our bar of 15%, LAK's 20% and HSE06's 18%. r²SCAN's were 20 to 26% too small at three Ga, 43% at the one Zn, and up to 17% too large at three O. With semicore potentials, which we tried afterwards, its median miss was 18%. We found none at In or H, or in a film.", "series": "Quadrupole couplings: added H atoms in amorphous Ga–Zn oxide (Ga:Zn = 5:1)", "cell": {"name": "cell 8, site 133, from a search of the whole cell", "atoms_with_no_defect": "Ga60 Zn12 O102", "side_Å": 12.8, "film's_density_g/cm³": 5.2}, "charge": "−1", "hydrogen_is": "a hydroxyl", "atoms_within_4_Å_of_the_defect_or_described_below,_by_their_numbers_in_this_cell,_xyz_in_Å": "H 174: 0.00 0.00 0.00; O 142: 0.14 -0.95 0.20; O 158: 0.31 1.78 -0.11; Ga 37: 1.86 -0.81 1.01; Zn 70: -1.44 -1.92 -0.24; O 156: -1.68 0.19 -1.83; Ga 6: -1.49 1.93 -0.75; O 154: 1.40 0.46 2.31; O 72: -2.36 1.42 0.87; O 75: 2.86 -0.04 -0.38; O 119: 0.96 -1.40 -2.53; Ga 0: 1.52 2.34 -1.36; Zn 66: -0.16 0.20 -3.15; Zn 62: 0.62 2.66 1.65; O 160: 1.53 1.17 -2.76; Ga 40: 2.59 -0.70 -2.12; O 87: -3.18 -1.50 0.57; O 133: 1.84 -2.64 1.55; Ga 21: -3.73 0.22 0.38; O 140: -0.41 -1.81 3.30; Ga 23: 0.69 -0.38 3.80; O 164: -0.62 2.29 3.10; O 116: -1.34 -3.45 1.37; Ga 5: -2.40 3.54 -2.37", "about_this_form": ["Unlike most, this form came from a search of the whole cell, and its H lies within 3.5 Å of the site.", "Its H is bonded as at charge +1, and metals nearby trap the two further electrons. Except in Ga-rich films with no In, such forms nearly always lie over their site's form at +1 in HSE06, even with the Fermi level at the conduction edge."], "nuclei": [{"nucleus": "²H of atom 174", "is": "a hydroxyl's H", "neighbours_(and_how_many_O_each_metal_has)": "nearest O at 0.977 and 1.81 Å; its O has Ga at 1.91 Å (5 O), Zn at 1.91 Å (4 O)", "C_Q_MHz": {"r²SCAN": 0.252, "LAK": 0.252, "HSE06": 0.254}, "η": {"r²SCAN": 0.13, "LAK": 0.13, "HSE06": 0.13}}, {"nucleus": "¹⁷O of atom 142", "is": "a hydroxyl's O", "neighbours_(and_how_many_O_each_metal_has)": "Ga at 1.91 Å (5 O), Zn at 1.91 Å (4 O); H at 0.977 Å", "from_the_defect_Å": 0.98, "in_the_perfect_film": "Ga at 1.85 Å (4 O), Ga at 1.87 Å (4 O), Zn at 1.89 Å (4 O)", "moved_from_there_Å": 0.25, "in_the_perfect_film_in_r²SCAN": {"C_Q_MHz": 6.2, "η": 0.36}, "C_Q_MHz": {"r²SCAN": 7.98, "LAK": 7.73, "HSE06": 8.1}, "η": {"r²SCAN": 0.34, "LAK": 0.43, "HSE06": 0.33}}, {"nucleus": "⁷¹Ga of atom 6", "is": "a metal with a share of the trapped electrons", "neighbours": "O at 1.91, 1.91 and 2.05 Å; nearest metal Ga at 2.47 Å", "from_the_defect_Å": 2.55, "in_the_perfect_film": "O at 1.81, 1.85, 1.86 and 1.86 Å; nearest metal Zn at 2.96 Å", "moved_from_there_Å": 1.42, "s_electrons_gained_in_r²SCAN": 0.17, "in_the_perfect_film_in_r²SCAN": {"C_Q_MHz": 10.0, "η": 0.4}, "C_Q_MHz": {"r²SCAN": -31.5, "LAK": -33.3, "HSE06": -32.9}, "η": {"r²SCAN": 0.38, "LAK": 0.37, "HSE06": 0.38}}, {"nucleus": "⁷¹Ga of atom 5", "is": "a metal with a share of the trapped electrons", "neighbours": "O at 1.87, 1.94, 1.95 and 2.03 Å; nearest metal Ga at 2.47 Å", "from_the_defect_Å": 4.9, "in_the_perfect_film": "O at 1.81, 1.85, 1.89, 1.96 and 2.11 Å; nearest metal Ga at 2.71 Å", "moved_from_there_Å": 0.94, "s_electrons_gained_in_r²SCAN": 0.05, "in_the_perfect_film_in_r²SCAN": {"C_Q_MHz": -20.1, "η": 0.64}, "C_Q_MHz": {"r²SCAN": -18.5, "LAK": 19.1, "HSE06": 19.1}, "η": {"r²SCAN": 0.99, "LAK": 0.88, "HSE06": 0.98}}], "other_atoms_within_4_Å": {"columns": "the atom (and its neighbours), its distance from the defect in Å, C_Q in MHz in the perfect film in r²SCAN, the same here in r²SCAN, LAK and HSE06, and η here in r²SCAN", "rows": ["O 158 (Ga2Zn) 1.81 5.62 3.89 3.74 4.00 0.59", "Ga 37 (5 O, was 4 O) 2.27 9.8 8.9 9.2 9.3 0.30", "Zn 70 (4 O) 2.41 -26.3 26.6 26.9 27.3 0.86", "O 156 (Ga2Zn) 2.49 4.48 -2.29 -2.22 -2.39 0.83", "O 154 (Ga2Zn2, was Ga2Zn) 2.74 5.32 5.06 4.85 5.16 0.53", "O 72 (Ga3) 2.89 5.71 5.45 5.04 5.71 0.51", "O 75 (Ga3) 2.89 5.99 5.65 5.38 5.82 0.62", "O 119 (Ga2Zn) 3.05 4.39 4.69 4.40 4.80 0.86", "Ga 0 (4 O) 3.11 12.1 12.6 12.7 13.1 0.38", "Zn 66 (4 O) 3.16 17.6 21.4 21.9 21.4 0.54", "Zn 62 (5 O, was 4 O) 3.19 13.5 13.3 13.7 13.8 0.67", "O 160 (Ga2Zn2) 3.36 -2.78 2.60 2.47 2.67 0.83", "Ga 40 (5 O) 3.42 -24.9 -26.4 -26.7 -27.7 0.44", "O 87 (Ga2Zn) 3.57 -4.89 4.75 4.39 4.93 0.94", "O 133 (Ga3) 3.57 5.82 5.69 5.29 5.92 0.15", "Ga 21 (4 O) 3.75 -17.7 -17.4 -17.4 -18.1 0.53", "O 140 (Ga3) 3.79 6.40 6.56 6.23 6.69 0.21", "Ga 23 (4 O) 3.88 16.2 16.1 16.1 16.7 0.32", "O 164 (Ga2Zn) 3.90 5.46 5.37 5.02 5.54 0.25", "O 116 (Ga2Zn2) 3.95 -3.07 -3.40 -3.22 -3.55 0.79"]}, "run_times": ["r²SCAN ground state, with core levels and field gradients, in VASP, 2 runs (174 to 175 atoms): 838 to 1,208 s each on 16 vCPUs (AMD EPYC, Intel Xeon).", "LAK ground state, with core levels and field gradients, in VASP (175 atoms): 552 s on 16 vCPUs (Intel Xeon).", "HSE06 ground state, with core levels and field gradients, in VASP (175 atoms): 4,772 s on 16 vCPUs (Intel Xeon)."]}